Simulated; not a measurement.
{"formula": "CsUIrS3", "space_group": "Cmcm", "property": "altermagnetism and spin splitting", "method": {"name": "r²SCAN+rVV10", "program": "dft", "known_error": "Its classing of a given order agreed with a second analysis for all 137 antiferromagnets in our tests, so it is as sure as the calculated order and structure."}, "notes": ["The values leave out spin–orbit coupling.", "The remaining notes are on the crystal's structure and ground state.", "A partly filled 5f shell has several states in r²SCAN, and a calculation can end in one that is up to 0.1 eV per atom above the lowest, with another gap and another ranking of the magnetic orders.", "The moments on uranium are the spins alone, without the orbital moment, which opposes the spin and is usually as large or larger. The real moments on uranium, and their order, may be quite different, or they may vanish.", "r²SCAN puts the filled 5f levels of uranium too high and the empty ones too low, which can close a gap.", "r²SCAN+rVV10 can give a metal moments that are too large, or that the real one lacks, and can choose the wrong order."], "caution": "The crystal's structure or ground state is in some doubt; see the notes after the results.", "structure": {"cell": {"a": 3.682, "b": 15.824, "c": 10.121}, "sites": [["Cs", "4c", 0, 0.2593, 0.25], ["U", "4a", 0, 0, 0], ["Ir", "4c", 0, 0.5303, 0.25], ["S", "4c", 0, 0.9428, 0.25], ["S", "8f", 0, 0.38, 0.558]], "relaxed_in": "r²SCAN+rVV10", "starting_structure": "a calculated one from the Alexandria database"}, "values": {"is_altermagnet": false, "largest_spin_moment_within_a_sphere_μB": 1.39}, "ground_state": {"method": "r²SCAN+rVV10", "program": "dft", "energy_above_hull_meV_per_atom": 96, "magnetic_order": "antiferromagnetic", "kind_of_order_is_decided_in_this_method": false}, "notes_on_the_results": {"notes": ["In the calculated order, spins are parallel out to 7.36 Å, and opposed in all of the U–U pairs at 8.12 Å and in none at 8.94 Å. The real crystal's pattern can be another.", "It isn't an altermagnet, since a translation takes one spin's atoms to the other's, which makes the two spins' bands the same at every k-point. None of the orders that were searched is one.", "The remaining notes are on the crystal's structure and ground state.", "The magnetic order is undecided, since the lowest states are too close to rank with confidence."]}}